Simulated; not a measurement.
{"formula": "Ag4BrCl2F", "space_group": "Pmn2_1", "property": "effective masses", "method": {"name": "r²SCAN+rVV10 without spin–orbit coupling or phonons, as the bare bands' conductivity masses, averaged over each edge's carriers at 300 K", "program": "The DFT code and BoltzTraP2 26.3.1"}, "notes": ["A carrier's mass is the harmonic mean over directions.", "The distance to the next band is the least at one k-point, among the states within 0.1 eV of the edge.", "Coordinates of k are in the reciprocal axes of the conventional cell.", "The remaining notes are on the crystal's structure and ground state.", "r²SCAN+rVV10 puts Cu's and Ag's filled d levels too high, so such a compound's gap is typically 1 to 2 eV too narrow, and can close."], "caution": "Some of these results are doubtful; see the notes after them.", "structure": {"cell": {"a": 8.046, "b": 7.638, "c": 5.467}, "sites": [["Ag", "2a", 0, 0.0353, 0.0159], ["Ag", "2a", 0, 0.6517, 0.5], ["Ag", "4b", 0.2903, 0.6741, 1.0143], ["Br", "2a", 0, 0.0492, 0.5175], ["Cl", "4b", 0.2002, 0.3367, 0.0166], ["F", "2a", 0, 0.7363, 0.0298]], "relaxed_in": "r²SCAN+rVV10", "starting_structure": "a calculated one from the Alexandria database"}, "values": {"electron_mass_mₑ": 0.36, "electron_masses_by_direction_mₑ": {"along a": 0.3, "along c": 0.36, "along b": 0.46}, "electron_density_of_states_mass_mₑ": 0.36, "effective_density_of_conduction_states_at_300_K_per_cm3": 5.5e+18, "conduction_bottom_at": "Γ", "distance_to_the_next_conduction_band_eV": 1.11, "hole_mass_mₑ": 1.1, "hole_masses_by_direction_mₑ": {"along c": 0.45, "along b": 2.3, "along a": 6.9}, "hole_density_of_states_mass_mₑ": 3.4, "effective_density_of_valence_states_at_300_K_per_cm3": 1.6e+20, "valence_top_at": "near k = (0.03, 0.01, 0.48)", "distance_to_the_next_valence_band_eV": 0.0}, "ground_state": {"method": "r²SCAN+rVV10", "program": "dft", "energy_above_hull_meV_per_atom": 55, "magnetic_order": "none"}, "notes_on_the_results": {"notes": ["The gap of these bands, 1.14 eV, is well under HSE06's with spin–orbit coupling, 2.05, so their edges may be other states than the real ones, or have other shapes.", "The remaining notes are on the crystal's structure and ground state.", "The crystal's relaxation moved far from the starting structure."], "on_the_method": {"known_error": "These bands' gap is far from HSE06's, which our tests don't cover, and a light band's mass can then be off by a factor of two or more."}}, "run_times": {"this_property": ["r²SCAN+rVV10 single point with band energies, 6 runs (16 atoms, 24 k-points): from 19 s (bands at 39 k-points) to 2.5 min (bands at 320 k-points) on 16 vCPUs, summing to 5.6 min.", "r²SCAN+rVV10 single point with band energies (16 atoms, 24 k-points, bands at 1 k-point): 18 s on 4 vCPUs (Intel Xeon).", "BoltzTraP2, band interpolation and Boltzmann transport (16 atoms, 7 bands, 663 irreducible k-points): 13 s on 4 vCPUs (Intel Xeon).", "Together these used 92 vCPU-minutes."]}}